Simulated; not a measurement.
{"formula": "BaCu2As4", "space_group": "Fddd", "property": "optical response and colour of a metal", "method": {"name": "r²SCAN", "program": "dft", "known_error": "In our tests on 21 metals, its reflectance near 633 nm missed the measured one by 4 percentage points in the median, but by 19 to 28 in copper, TiN and AuAl₂, and in an earlier test by 38 in VN."}, "notes": ["The spectrum is that of independent particles, without local fields or spin–orbit coupling. The free electrons' damping isn't calculated, but taken as 0.1 eV. The transitions between bands are smeared by 0.1 eV, and their lifetimes, which would smooth peaks and dips, are left out.", "A reflectance is a flat surface's at normal incidence, and the colour is that of its mirror reflection in daylight. They and ε are means over polarisations. The film is free-standing and has that mean ε, and the sunlight is AM1.5G. The sphere is far smaller than the wavelength, and a value for a range is a mean over photon energy. The dip is the lowest clear local minimum from 390 to 750 nm, and its place is only rough.", "r²SCAN puts the filled d bands of Cu too high, so any transitions from them begin too low, in a true metal by some tenths of an eV.", "The lowest plasmon is taken as the first energy at which ε₁ rises through zero with an ε₂ under 2, or under 5 if that zero is sharp. The strongest peak of energy loss can lie far higher. Over 8 eV ε₁ often grazes zero, so the plasmon can be many eV wide, and another zero could have counted. Its energy hasn't been tested against measurement."], "structure": {"origin_choice": 2, "cell": {"a": 5.827, "b": 10.569, "c": 20.245}, "sites": [["Ba", "8a", 0.125, 0.125, 0.125], ["Cu", "16g", 0.125, 0.125, 0.4994], ["As", "32h", 0.0606, 0.31, 0.568]], "relaxed_in": "r²SCAN", "starting_structure": "a calculated one, made by putting other elements into a structure from the Materials Project or the Crystallography Open Database and relaxing it with the learned potential PET-OMat"}, "values": {"unscreened_plasma_energy_of_free_electrons_eV": 2.1, "least_unscreened_plasma_energy_over_polarisations_eV": 2.0, "polarisation_of_plasmon_and_onset": "none, as they are those of the mean ε", "lowest_plasmon_eV": 13.8, "interband_onset_eV": null, "reflectance_percent": {"450 nm": 40, "550 nm": 42, "633 nm": 43, "650 nm": 43}, "permittivity_at_633_nm": {"ε1": 8.8, "ε2": 14}, "dip_in_reflectance": {"wavelength_nm": 450, "reflectance_percent": 40}, "interband_ε2": {"0.5 eV": 17, "0.75 eV": 16, "1 eV": 12, "1.25 eV": 11, "1.5 eV": 12, "2 eV": 14, "3 eV": 12, "5 eV": 8.4}, "colour_CIELAB": {"L*": 71, "a*": -2, "b*": 3, "C*": 3}, "sunlight_absorbed_by_an_opaque_piece_percent": 58, "daylight_through_a_10_nm_film_percent": 31, "width_of_hyperbolic_range_eV": 0.0, "absorption_of_a_small_sphere_in_water_um2_per_um3": {"400 to 700 nm": 13, "700 to 1350 nm": 4.7}, "mean_interband_ε2_from_800_to_2500_nm": 13}, "ground_state": {"method": "r²SCAN", "program": "dft", "energy_above_hull_meV_per_atom": 0, "magnetic_order": "none"}, "notes_on_the_results": {"notes": ["The free electrons' plasma energy is 2.10 eV (2.2 along a, 2.0 along b and 2.1 along c). The mean ε₁ first rises through zero at 0.43 eV, but with an ε₂ of 24 that is too damped to count as a plasmon. The lowest zero that is sharp, or has little loss, is the plasmon at 13.80 eV.", "Up to 8 eV, the mean ε₂ of the transitions between bands has a local peak of 15 at 1.8 eV. It is already over 1 at 0.3 eV, the lowest energy that is looked at, so no onset is given. A clear window, in which it stays under 1 just above the plasmon, is looked for only where the plasmon lies under 5 eV.", "At 633 nm, depending on the polarisation, it reflects 46% along a, 38% along b and 44% along c, a contrast of 9 points by the unrounded values.", "The absorption of a small sphere of it in water has no strong, clear peak between 0.5 and 5 eV, but rises to 57 μm² per μm³ by 5 eV. The sphere's plasmon needs ε₁ near −3.5 and a small ε₂.", "From 3.97 eV to 5.10 eV, ε₁ is negative for one polarisation and positive for another, and that is the widest of several such stretches. But to count as hyperbolic it has to be larger in size than ε₂ in both, and no such range is 0.05 eV wide. Within that stretch it comes nearest at 4.28 eV, where ε is 0.24 + 11i along a, 1.8 + 9.9i along b and −1.7 + 9.9i along c."]}, "run_times": {"this_property": ["r²SCAN single point with independent-particle optics (14 atoms, 240 k-points, 120-point k-mesh for the optics, 207 bands, k·p interpolation between the k-points): 31 s on 16 vCPUs (AMD EPYC)."]}}